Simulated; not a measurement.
{"formula": "Sm2MnTiO6", "space_group": "P2_1/c", "property": "orbital make-up of the electronic states", "method": {"name": "r²SCAN+U (U = 1.7 eV on Mn and 1.4 eV on Ti), with Löwdin's projections of the states", "program": "our DFT code", "known_error": "In our tests on eleven compounds of Cr to Ni, VASP's U, which acts on other orbitals than our DFT code's, gave the d states 1 to 9 points more of the valence edge, in one made the lowest empty state another band's, and moved the d states' centre up by up to 0.4 eV and the anion's p down by up to 0.6 in the five where those were compared, while another choice of orbitals often changes a share by 10 to 60% of itself."}, "notes": ["Our DFT code projects the states on free atoms' orbitals, made orthogonal by Löwdin's method, and our own script averages over energy, so counts and shares are approximate.", "A shell's centre is the mean energy of the middle 80% of its filled states, over all its element's atoms, and its marks are the means around their 10% and 90% points. Its count includes its share of the bonds, so a formally empty shell has one too.", "What a shell has below the lowest energy that is counted, as in the 2s bands of N, O and F, is left out, so its count can be short.", "Energies are from the valence-band top, and states are counted down to −12 eV. A shell may have gaps between its marks, so its centre is a mean and needn't be a level. Weight in a distant band can pull a mark far out, and the centre too.", "The U lowers the filled states of the shell that it acts on and raises the empty ones, so these figures depend on its size.", "The shares of the highest filled and the lowest empty state are means over any states that are degenerate with them. Those within 0.3 eV can differ, since a flatter band nearby can outweigh that state.", "The rest of the states lies in shells that aren't named, such as most elements' outer s, or in no orbital, as between the atoms. Most metals' empty p shells aren't projected on, so their neighbours' counts and shares take in part of that weight.", "The d shell of Sm is wide enough to take in part of the neighbours' states, so its weight in the filled states can be too high.", "The remaining notes are on the crystal's structure and ground state.", "Sm is calculated as trivalent, with its 4f electrons held in the core, so their moment and levels are left out. Its PAW file is pslibrary's, regenerated with an added f projector that was set by agreement with VASP.", "Sm's empty 4f level may really lie below the conduction band, and narrow the gap.", "In our tests on oxides of divalent Mn or Ni, the gap in r²SCAN with a U was mostly too narrow, by up to 1.8 eV.", "r²SCAN+U can choose the wrong magnetic order, or give one to a crystal that really has none."], "structure": {"cell": {"a": 5.429, "b": 5.737, "c": 9.486, "beta": 124.56}, "sites": [["Sm", "4e", 0.2307, 0.0645, 0.7482], ["Mn", "2a", 0, 0, 0], ["Ti", "2d", 0.5, 0, 0.5], ["O", "4e", 0.1539, 0.1846, 0.447], ["O", "4e", 0.2577, 0.7108, 0.4389], ["O", "4e", 0.3722, 0.0416, 0.2617]], "relaxed_in": "r²SCAN+U (U = 1.7 eV on Mn and 1.4 eV on Ti)", "starting_structure": "a measured one from the Crystallography Open Database"}, "values": {"filled_shells": {"Sm 5d": {"electrons_per_atom": 1.2, "centre_eV": -4.23, "lower_mark_eV": -5.6, "upper_mark_eV": -2.5}, "Mn 3d": {"electrons_per_atom": 5.2, "centre_eV": -2.57, "lower_mark_eV": -5.2, "upper_mark_eV": -0.2}, "Ti 3d": {"electrons_per_atom": 1.9, "centre_eV": -4.55, "lower_mark_eV": -5.6, "upper_mark_eV": -2.3}, "O 2p": {"electrons_per_atom": 5.0, "centre_eV": -3.65, "lower_mark_eV": -5.4, "upper_mark_eV": -2.1}}, "shares_within_0.3_eV_of_the_valence_band_top_percent": {"Mn 3d": 51, "O 2p": 40, "Ti 3d": 3, "Sm 5d": 2, "the rest": 4}, "shares_within_0.3_eV_of_the_conduction_band_bottom_percent": {"Ti 3d": 76, "O 2p": 12, "Sm 5d": 7, "Mn 3d": 3, "the rest": 3}, "shares_of_the_highest_filled_state_percent": {"Mn 3d": 51, "O 2p": 42, "Sm 5d": 2, "Ti 3d": 1, "the rest": 4}, "shares_of_the_lowest_empty_state_percent": {"Ti 3d": 70, "Sm 5d": 17, "O 2p": 10, "the rest": 3}}, "ground_state": {"method": "r²SCAN+U", "program": "our DFT code", "energy_above_hull_meV_per_atom": 0, "magnetic_order_without_4f_moments": "antiferromagnetic"}, "run_times": {"this_property": ["Our DFT code, r²SCAN+U single point with density of states (40 atoms, 60 k-points, 350-point k-mesh for the density of states, spin-polarised): 5.6 min on 16 vCPUs (AMD EPYC)."]}}